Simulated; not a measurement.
{"formula": "Li2BiNpTe4", "space_group": "P2/m", "property": "refractive index and optical absorption", "method": {"name": "r²SCAN+rVV10 by independent particles, moved to HSE06's gap, without excitons, local fields, phonons or spin–orbit coupling", "program": "dft", "known_error": "In our test on PbTe, whose gap spin–orbit coupling nearly closes, this method falsely made it a solar cell of 28% efficiency."}, "notes": ["In a magnet one shift for all transitions is crude, and those within an ion's own shell, which colour many such crystals, are missing. With Bi and Np, spin–orbit coupling could lower the edge by anything from almost nothing to about 1.2 eV, and no value from this spectrum is corrected for that. If p, d or f levels of Bi, Np and Te form a band edge, spin–orbit coupling mixes them, which can brighten a weak or forbidden transition, though not one that parity forbids, and can shrink the spread between polarisations. r²SCAN+rVV10 misplaces the f levels of Np, so the transitions from or to them are unreliable.", "Spin–orbit coupling, which is left out, splits a partly filled f shell, and may change the gap and this spectrum markedly.", "The onsets share the error of HSE06's gap. We have no test on such magnets, and in our tests on four magnetic dioxides of actinides HSE06 missed the measured gap by 0.3 eV on average.", "The remaining notes are on the crystal's structure and ground state.", "A partly filled 5f shell has several states in r²SCAN, and a calculation can end in one that is up to 0.1 eV per atom above the lowest, with another gap and another ranking of the magnetic orders.", "The ground state's moments on neptunium are the spins alone, without the orbital moments that spin–orbit coupling brings. The real moments on neptunium, and their order, may be quite different, or they may vanish.", "The ground state's band edges weren't searched for again with spin–orbit coupling, so its gap with that may be too wide. The ground state's two gaps alone don't show whether spin–orbit coupling has inverted the bands.", "With moments on an open 5f shell, the gap in r²SCAN+rVV10 was typically one to two thirds of HSE06's in our tests, both without spin–orbit coupling, which may narrow them.", "With spin–orbit coupling a gap in r²SCAN+rVV10 is usually too narrow, unless the bands are inverted, so it needn't be nearer the real one than the gap without.", "r²SCAN+rVV10 can choose the wrong magnetic order, or give one to a crystal that really has none."], "caution": "Some of these results are doubtful; see the notes after them.", "values": {"refractive_index_at_long_wavelengths": 3.24, "electronic_permittivity": 10.5, "refractive_index_at_589_nm": 3.99, "refractive_index_at_589_nm_by_polarisation": {"at 8° from a": 3.86, "nearly perpendicular to the ab plane": 4.0, "along b": 4.1}, "birefringence_at_long_wavelengths": 0.105, "birefringence_at_589_nm": 0.239, "abbe_number": null, "onset_of_direct_absorption_at_1_per_μm_eV": 1.86, "onset_above_band_gap_eV": 0.28, "onset_of_direct_absorption_at_10_per_μm_eV": 2.39, "direct_absorption_at_589_nm_per_μm": 5.6, "efficiency_of_an_ideal_solar_cell_0.5_μm_thick_by_direct_absorption_percent": 22.3}, "structure": {"cell": {"a": 7.518, "b": 4.405, "c": 7.616, "beta": 109.85}, "sites": [["Li", "1a", 0, 0, 0], ["Li", "1f", 0, 0.5, 0.5], ["Bi", "1e", 0.5, 0.5, 0], ["Np", "1g", 0.5, 0, 0.5], ["Te", "2m", 0.2371, 0, 0.7476], ["Te", "2n", 0.237, 0.5, 0.2443]], "relaxed_in": "r²SCAN+rVV10", "starting_structure": "a calculated one from the Alexandria database"}, "ground_state": {"method": "r²SCAN+rVV10", "program": "dft", "energy_above_hull_meV_per_atom": 11, "magnetic_order": "antiferromagnetic"}, "notes_on_the_results": {"notes": ["Spin–orbit coupling takes much of r²SCAN+rVV10's gap, so this spectrum, which lacks it, may be far from the real one.", "Every transition is moved up by 0.53 eV, which makes the least direct gap 1.68 eV, as in HSE06. The band gap in HSE06 is 1.58 eV, and without phonons nothing is absorbed between the two.", "The transition across r²SCAN+rVV10's least direct gap is weak: its Kane energy 2|p|²/m is 0.34 eV, as a mean over polarisations. The first transition at that point whose mean Kane energy is 1 eV or more lies 0.98 eV higher.", "Some polarisation reaches 1 per μm at 1.77 eV, and at 1.99 eV all of them do, a spread of 0.22 eV. The first polarisation lies along a and the last at 12° from c, 56° apart.", "Up to 9 eV, the mean ε₂, smoothed by 0.1 eV, has peaks of 26 at 3.4 eV and 7.9 at 6.3 eV.", "Light of 589 nm lies above the direct gap, so the index there is the real part of a complex one, which we haven't tested and which can change fast with the wavelength. The mean index rises by 0.4801 from 656 to 486 nm, for an Abbe number of 6.2, which doesn't count, since the crystal absorbs at or near those wavelengths.", "Sunlight (AM1.5G) offers 26.1 mA/cm² above the band gap of 1.58 eV, of which a film 500 nm thick on a mirror, with no reflection at its front, absorbs 19.0 by direct transitions. With only the radiative loss of a perfect absorber with that gap, a film's efficiency would be 22.3%."]}, "run_times": {"this_property": ["HSE06 single point with band energies, 2 runs (32 atoms, 9 k-points, bands at 8 k-points, spin-polarised): 19 to 32 min each on 32 vCPUs.", "PBEsol+U single point, 2 runs (32 atoms, 3 k-points, spin-polarised): 25 s to 1.8 min each on 4 vCPUs (Intel Xeon).", "PBEsol+U search for the lowest filling of the orbitals (32 atoms, 3 k-points, spin-polarised, light settings): 5.7 min on 4 vCPUs (Intel Xeon).", "r²SCAN+rVV10 single point with independent-particle optics, 2 runs (32 atoms, 54 k-points, spin-polarised): 6.2 min (1 k-point for the optics, 98 empty bands) and 2.4 h (214 empty bands, k·p interpolation between the k-points) on 16 vCPUs (Intel Xeon).", "Together these used 69 vCPU-hours."]}}